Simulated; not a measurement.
{"formula": "Ce2NiN2", "space_group": "I4/mmm", "property": "plasma frequency and Fermi velocity", "method": {"name": "r²SCAN", "program": "The DFT code and BoltzTraP2 26.3.1", "known_error": "In our tests on 28 metals, its plasma frequencies missed the measured ones by 13% in the median and were mostly too high, most of all in the magnets Fe and FeSn, at 1.7 and 2.6 times the measured."}, "notes": ["BoltzTraP2 interpolated the bands from 244 irreducible k-points. The sums over the Fermi surface are at 300 K, without spin–orbit coupling. The plasma frequency is Drude's, unscreened. All electrons are taken to have one mean free path λ, which isn't calculated. Correlations that make electrons heavier are left out.", "These are the figures of the magnetic order that is given, and can change much with that order.", "Where Ce's 4f states lie at the Fermi level, their correlation can make the real velocity and plasma frequency far lower.", "The remaining notes are on the crystal's structure and ground state.", "r²SCAN leaves the 4f electron of trivalent Ce at the Fermi level, which can make an insulator a metal. A partly filled 4f shell has several states in r²SCAN, and a calculation can end in one that is up to 0.1 eV per atom above the lowest."], "caution": "The crystal's structure or ground state is in some doubt; see the notes after the results.", "values": {"plasma_frequency_eV": 1.97, "rms_fermi_velocity_1e5_m_per_s": 1.79, "resistivity_times_mean_free_path_1e-16_ohm_m2": 33.5, "lowest_plasma_frequency_eV": 1.14, "highest_plasma_frequency_eV": 2.28, "resistivity_times_mean_free_path_along_best_axis_1e-16_ohm_m2": 28.6, "resistivity_times_mean_free_path_along_worst_axis_1e-16_ohm_m2": 51.0}, "structure": {"cell": {"a": 3.593, "c": 11.898}, "sites": [["Ce", "4e", 0, 0, 0.3539], ["Ni", "2a", 0, 0, 0], ["N", "4e", 0, 0, 0.1581]], "relaxed_in": "r²SCAN", "starting_structure": "a calculated one from the Alexandria database"}, "ground_state": {"method": "r²SCAN", "program": "dft", "energy_above_hull_meV_per_atom": 0, "magnetic_order": "antiferromagnetic"}, "notes_on_the_results": {"notes": ["The plasma frequency is 2.28 eV in the ab plane and 1.14 along c, with a root mean square of 1.97. On their own k-mesh, these sums have 0.72 states per eV and atom at the Fermi level.", "The resistivity times λ is 28.6 × 10⁻¹⁶ Ω m² in the ab plane and 51.0 along c, with a harmonic mean of 33.5.", "The remaining notes are on the crystal's structure and ground state.", "Only some starts reach its moments, and DFT often gives such a metal moments that the real one lacks, so this one's may not be real."]}, "run_times": {"this_property": ["r²SCAN single point with band energies (5 atoms, 1,125 k-points, bands at 100 k-points, spin-polarised): 22 s on 4 vCPUs (AMD EPYC).", "r²SCAN single point with band energies, 2 runs (5 atoms, 1,125 k-points, spin-polarised): 9 s (bands at 244 k-points) and 9 s (bands at 320 k-points) on 16 vCPUs (AMD EPYC).", "BoltzTraP2, band interpolation and Boltzmann transport, 2 runs (5 atoms): 5 s (6 bands, 100 irreducible k-points) and 6 s (8 bands, 244 irreducible k-points) on 4 vCPUs (AMD EPYC).", "Together these used 7.0 vCPU-minutes."]}}